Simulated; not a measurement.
{"formula": "Ba2SrWO6", "space_group": "R-3", "property": "Seebeck coefficient against doping and temperature", "of": {"carriers": "holes"}, "method": {"name": "Boltzmann equation at a constant relaxation time, on r²SCAN's bands with spin–orbit coupling", "program": "The DFT code and BoltzTraP2 26.3.1"}, "notes": ["BoltzTraP2 interpolated the bands from 290 k-points that symmetry leaves distinct, and misses further points near the edges by about 1 meV.", "Each mass is that of one parabolic band with as many holes and the same conductivity or Seebeck coefficient.", "The values without an axis are for grains of all orientations side by side.", "While one sign of carrier conducts, the coefficient depends on how the relaxation time changes with energy, and not on its length. The second set of values has scattering in proportion to the density of states, which in doped crystals missed measurements by more, nearly always falling short, and sometimes had the wrong sign.", "Doping only moves the Fermi level in the static crystal's bands, which is crude at 10²¹ per cm³. Phonon drag and polarons are left out, and whether the crystal can be so doped or so heated isn't calculated.", "The remaining notes are on the crystal's structure and ground state.", "In a wide-gap oxide of Ti, V, Nb, Ta, Mo or W, the gap in r²SCAN is typically 0 to 15% below the measured edge of absorption, by our tests."], "caution": "Some of these results are doubtful; see the notes after them.", "structure": {"cell": {"a": 6.125, "c": 14.634}, "sites": [["Ba", "6c", 0, 0, 0.2525], ["Sr", "3a", 0, 0, 0], ["W", "3b", 0, 0, 0.5], ["O", "18f", 0.0444, 0.4612, 0.2426]], "relaxed_in": "r²SCAN", "starting_structure": "a calculated one from the Materials Project"}, "values": {"net_doping_per_cm3": [1e+18, 1e+19, 1e+20, 1e+21], "seebeck_coefficient_microvolt_per_K": {"300 K": [817, 618, 420, 218], "600 K": [851, 653, 454, 254], "900 K": [885, 687, 488, 290]}, "seebeck_coefficient_with_scattering_by_density_of_states_microvolt_per_K": {"300 K": [819, 621, 422, 224], "600 K": [855, 656, 458, 257], "900 K": [884, 685, 487, 288]}, "seebeck_coefficient_by_axis_microvolt_per_K": {"a": {"300 K": [822, 623, 425, 223], "600 K": [850, 652, 454, 253], "900 K": [881, 682, 484, 285]}, "c": {"300 K": [806, 607, 409, 207], "600 K": [853, 654, 456, 257], "900 K": [895, 696, 498, 301]}}, "conductivity_over_relaxation_time_1e18_per_ohm_m_s": {"300 K": [0.0058, 0.058, 0.58, 5.7], "600 K": [0.0045, 0.045, 0.45, 4.4], "900 K": [0.0038, 0.038, 0.37, 3.6]}, "conductivity_over_relaxation_time_by_axis_1e18_per_ohm_m_s": {"a": {"300 K": [0.006, 0.06, 0.6, 6.0], "600 K": [0.0048, 0.048, 0.48, 4.7], "900 K": [0.0039, 0.039, 0.39, 3.8]}, "c": {"300 K": [0.0053, 0.053, 0.53, 5.1], "600 K": [0.004, 0.04, 0.4, 3.8], "900 K": [0.0034, 0.034, 0.34, 3.3]}}, "fermi_level_below_the_valence_band_top_eV": {"300 K": [-0.2, -0.14, -0.08, -0.01], "600 K": [-0.43, -0.31, -0.19, -0.07], "900 K": [-0.68, -0.5, -0.32, -0.13]}, "conductivity_mass_in_electron_masses": {"300 K": [4.9, 4.9, 4.9, 5.0], "600 K": [6.2, 6.2, 6.2, 6.4], "900 K": [7.5, 7.5, 7.5, 7.7]}, "seebeck_mass_in_electron_masses": {"300 K": [12, 12, 12, 11], "600 K": [8.0, 8.0, 7.9, 7.6], "900 K": [6.9, 6.9, 6.9, 6.7]}, "highest_power_factor_over_relaxation_time_1e10_W_per_m_K2_s": {"300 K": 27, "600 K": 28, "900 K": 31}, "doping_at_that_power_factor_per_cm3": {"300 K": 1e+21, "600 K": 1e+21, "900 K": 1e+21}, "seebeck_coefficient_at_that_power_factor_microvolt_per_K": {"300 K": 218, "600 K": 254, "900 K": 290}, "gap_of_these_bands_eV": 3.44}, "ground_state": {"method": "r²SCAN", "program": "dft", "energy_above_hull_meV_per_atom": 0, "magnetic_order": "none"}, "notes_on_the_results": {"notes": ["The bands have a gap of 3.44 eV, against a gap of 3.46 eV without spin–orbit coupling.", "Within 0.3 eV of their top, the valence bands have maxima at the zone-boundary point k = (0, 0.5, 1) (3 valleys), at a point near k = (0.01, 0.1, 0.25) (one valley, 0.21 eV lower) and at Γ (one valley, 0.24 eV lower). Here k is in the reciprocal axes of the conventional cell. Valleys with a barrier of under 15 meV between them count as one.", "The highest power factor is sought among the dopings of 10¹⁷ to 10²¹ per cm³ that give the coefficient the carriers' own sign, and leave the Fermi level within 0.5 eV of the gap. At 300, 600 and 900 K it is still rising at one of those limits."], "on_the_method": {"known_error": "In our only tests with gaps over 1 eV in r²SCAN, on three oxides and TiCoSb, whose gaps reach 2.2 eV, it fell short of all 14 measured coefficients, typically by a third."}}, "run_times": {"this_property": ["r²SCAN+SOC single point with band energies, 3 runs (10 atoms, 4×4×4 k-mesh): from 12 s (bands at 59 k-points) to 32 s (bands at 223 k-points) on 16 vCPUs (AMD EPYC), summing to 59 s.", "BoltzTraP2, band interpolation and Boltzmann transport (10 atoms, 12 bands, 290 irreducible k-points): 7 s on 4 vCPUs (AMD EPYC).", "BoltzTraP2, band interpolation and search for valleys (10 atoms, 12 bands, 290 irreducible k-points): 4 s on 4 vCPUs (AMD EPYC).", "Together these used 16 vCPU-minutes."]}}